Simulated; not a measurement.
{"formula": "NiRhPdGa", "space_group": "F-43m", "property": "relaxed structure and formation energy", "method": {"name": "r²SCAN", "program": "dft", "known_error": "On magnetic metals in our tests, it missed measured formation enthalpies by 0.08 eV per atom and volumes by 2% on average. Its competing phases and elements may have used any of our builds. Put on one zero, their energies agreed within 0.13 meV per atom in nine of ten, but about one magnetic run in fifty ended in another state."}, "notes": ["A learned potential took the relaxation's first steps, and DFT finished it. No distortion of lower symmetry was looked for, except any that an order of spins or orbitals brings, so the crystal may be unstable against one.", "The hull is built from a list of measured and predicted phases of these elements, in the same method. Most of those were relaxed by a learned potential and then loosely by DFT, which in a few left the potential's cell as it was.", "In our tests the cohesive energies of 22 transition metals missed by 0.4 eV per atom on average, and a compound carries its elements' errors in proportion.", "The states at the Fermi level are averaged over about 0.1 eV.", "Our list of phases has no other structure of this formula, so none was compared.", "r²SCAN can give a metal moments that are too large, or that the real one lacks, and can choose the wrong order."], "caution": "Some of these results are doubtful; see the notes after them.", "structure": {"cell": {"a": 5.958}, "sites": [["Ni", "4a", 0, 0, 0], ["Rh", "4c", 0.25, 0.25, 0.25], ["Pd", "4d", 0.75, 0.75, 0.75], ["Ga", "4b", 0.5, 0.5, 0.5]], "relaxed_in": "r²SCAN", "before_relaxation": {"source": "a calculated one from the Alexandria database", "space_group": "F-43m", "cell": {"a": 6.027}, "sites": [["Ni", "4a", 0, 0, 0], ["Rh", "4c", 0.25, 0.25, 0.25], ["Pd", "4d", 0.75, 0.75, 0.75], ["Ga", "4b", 0.5, 0.5, 0.5]]}}, "values": {"formation_energy_eV_per_atom": -0.377, "energy_above_hull_meV_per_atom": 69, "cohesive_energy_eV_per_atom": 4.64, "band_gap_eV": 0.0, "states_at_fermi_level_per_eV_per_atom": 0.97, "unenhanced_sommerfeld_coefficient_mJ_per_K2_per_mol_of_atoms": 2.28, "density_g_per_cm3": 10.61, "volume_Å3_per_atom": 13.22, "magnetic_order": "ferromagnetic", "kind_of_order_is_decided_in_this_method": false, "net_moment_μB_per_formula_unit": 1.08, "dimensions_of_bonding": 3, "is_polar": false, "nearest_neighbours_Å": {"Ni–Pd": 2.58, "Ni–Rh": 2.58, "Rh–Ga": 2.58}, "neighbours": {"Ni": "4 Rh at 2.58 Å, 4 Pd at 2.58 Å and 6 Ga at 2.98 Å", "Rh": "4 Ga at 2.58 Å, 4 Ni at 2.58 Å and 6 Pd at 2.98 Å", "Pd": "4 Ni at 2.58 Å, 4 Ga at 2.58 Å and 6 Rh at 2.98 Å", "Ga": "4 Rh at 2.58 Å, 4 Pd at 2.58 Å and 6 Ni at 2.98 Å"}, "lowest_mixture_of_other_formulas": [{"formula": "Rh2NiGa", "space_group": "Fm-3m", "share_of_atoms": 0.5, "formation_energy_eV_per_atom": -0.409, "structure_is_from": "the Materials Project"}, {"formula": "Pd2Ga", "space_group": "Pnma", "share_of_atoms": 0.375, "formation_energy_eV_per_atom": -0.645, "structure_is_from": "the Materials Project"}, {"formula": "Ni", "share_of_atoms": 0.125}], "energy_above_that_mixture_meV_per_atom": 69}, "notes_on_the_results": {"notes": ["The formation energy is relative to ferromagnetic fcc Ni, fcc Rh, fcc Pd (ferromagnetic in r²SCAN, unlike the real metal; the moments lower that metal by about 10 meV per Pd atom) and α-Ga.", "The magnetic order is undecided, since the lowest states are too close to rank with confidence.", "A non-collinear magnetic order, of which none was calculated, is likely to be lower."]}, "run_times": {"relaxation_and_ground_state": ["The learned potential PET-OMat, first guess at the structure, which DFT may not use (4 atoms): 9 s on 4 vCPUs (AMD EPYC).", "r²SCAN single point, 7 runs: from 4 s (4 atoms, 9×9×9 k-mesh, light settings) to 38 s (16 atoms, 216 k-points, spin-polarised, light settings) on 4 vCPUs (AMD EPYC), summing to 91 s.", "r²SCAN single point, 2 runs (spin-polarised): 24 s (8 atoms, 2,048 k-points) and 55 s (16 atoms, 1,024 k-points) on 16 vCPUs (AMD EPYC).", "r²SCAN relaxation (4 atoms, 9×9×9 k-mesh, spin-polarised, 4 steps): 13 s on 4 vCPUs (AMD EPYC).", "r²SCAN relaxation, 3 runs (spin-polarised): from 13 s (4 atoms, 16×16×16 k-mesh, 4 steps) to 27 s (16 atoms, 200 k-points, 5 steps) on 16 vCPUs (AMD EPYC), summing to 55 s.", "r²SCAN single point with band energies (4 atoms, 16×16×16 k-mesh, bands at 145 k-points, spin-polarised): 24 s on 4 vCPUs (AMD EPYC).", "Together these used 45 vCPU-minutes."]}}